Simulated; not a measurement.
{"property": "XPS core-level shifts at a defect", "host": "monoclinic HfO₂", "formula": "HfO2", "space_group": "P2_1/c", "defect": "an interstitial Cu", "symbol": "Cu_i(+1)", "charge": 1, "series": ["Core-level shifts of Cu in monoclinic HfO₂", "Core-level shifts of the host's atoms around an interstitial guest in monoclinic HfO₂"], "method": "Every value is calculated by DFT, and not measured, in the plane-wave PAW program VASP 6.6.1. The cell has 144 sites, on a lattice from r²SCAN in our DFT code, with one mean-value k-point, a cutoff of 410 eV, a finer grid for the density than usual and the PAW files Cu, Hf_sv_GW and O. The start is the lowest state of this charge in an earlier search of many sites, shapes and spins, in r²SCAN and HSE06. Its relaxation is in the meta-GGA r²SCAN, as a closed shell. That state's bonds, charges and core levels are used to choose at most three atoms, within 5.5 Å of the defect. On that structure, r²SCAN, the screened hybrid HSE06 and the GGA PBEsol give each one's binding energy as the difference of two total energies (ΔSCF), without and with a whole core hole. Its electron leaves the cell, the valence electrons relax, and the atoms and the other core electrons are held. The hole has no spin, and there is no spin–orbit coupling. Such an energy holds a constant of the PAW file, so only its shift is given, from a reference in the same supercell. Our own code aligns each cell with the perfect one by its far atoms' core levels, and takes out the potential of a charged defect's images, as Kumagai and Oba's point charges (Phys. Rev. B 89, 195205) in the crystal's calculated static permittivity. Bader charges are from critic2, with the smooth valence density summed in the whole density's basins, so they can differ from all-electron ones. The warm-ups start from neutral atoms' density, which in a charged cell draws a harmless warning from VASP's mixer (BRMIX).", "definitions": "A positive shift is to a higher binding energy. It's that between two peaks of one sample, with one Fermi level, in the limit of few defects. A defect that moves the Fermi level also moves all the peaks together, which isn't counted. A charged defect's own potential is counted, with no screening by free carriers or by a nearby defect of the other sign. The initial-state part is from the Kohn–Sham core level in the ground state, and the screening part is the rest, which is negative where the electrons screen the hole better than at the reference. The final state is the one that an SCF with a closed shell reached, and there are no satellites, widths or intensities. Few atoms lie beside a dilute defect, so a shift doesn't show that its peak could be seen. A small v is a vacancy.", "lab_check": "This method missed its lab check, whose mark was a mean miss of 25%. On 36 shifts of a host's atom with one or two known bonds changed, r²SCAN's mean miss was 0.63 eV, or 56% of the measured shifts' mean size (59% in HSE06 and 52% in PBEsol). Of the 34 that were measured at 0.3 eV or more, it gave 33 the right sign and 1 almost no shift, but it gave the smaller shift of Si–H in silicon the wrong sign. All are lines of O, C, Si, Ge or As, so no metal's line was checked, and none was measured at a lone defect in a bulk crystal. They are of the same bond at a surface, at an interface or in a film, where its strain, screening and charge differ. Our shift was too large in 13 of the 14 where our defect was charged (mostly O–H), and too small in 15 of the 22 where it was neutral. On 6 shifts between two forms of a guest, mostly in heavily doped or implanted samples, r²SCAN's mean miss was 2.55 eV (89%), with every sign right. Most of that miss is from two shifts in SiO₂ between forms of opposite charge, which it made about 2.5 times too large.", "known_error": "In our tests in r²SCAN, a cell about twice as large moved 35 shifts at 16 charged defects by a mean 0.02 eV (1.5% of their mean size) and at most 0.08, and 12 shifts at 6 neutral ones by a mean 0.04 eV (6%) and at most 0.15, at a deep defect in silicon. A cutoff of 600 eV with harder PAW files for the light elements moved 20 shifts by a mean 0.01 eV (0.7%). Like atoms' core levels in the perfect cells differ by up to 0.04 eV, and mostly by under 0.01, so a shift of under 0.1 eV means little. Searching 61 defects again, with three times the random moves, found a lower state at 7 of their 183 stable charges (4%).", "notes": ["In our tests on a few gas molecules, this PAW file for Hf, with its frozen core, made Hf 4f shifts from the HfO₂ molecule's line about 0.3 eV (19%) larger than all-electron ΔSCF's in PySCF."], "lines": [{"line": "Cu 2p", "atom": "Cu1", "which": "the defect's own Cu", "neighbours_in_r²SCAN": "4 O at 1.91 to 2.44 Å and 4 Hf at 2.57 to 2.84 Å", "Bader_charge_in_r²SCAN_e": 0.64, "against": "the line of Cu_Hf(-3) in the same crystal", "shift_eV": {"r²SCAN": 3.23, "HSE06": 3.31, "PBEsol": 3.12}, "agreement_between_methods": "The three methods agree on the sign. They span 0.19 eV, or 6% of their mean size.", "parts_in_r²SCAN_eV": {"initial_state": 3.59, "screening": -0.36}, "alignment_and_images_included_in_r²SCAN_eV": 0.92, "reference_sites_in_r²SCAN": [{"neighbours": "4 O at 1.96 to 2.48 Å", "Bader_charge_e": 0.78}]}, {"line": "O 1s", "atom": "O2", "which": "the O whose bonds the defect changes most, or one of several such, which is on or near a site of its own, 1.9 Å from the nearest part of the defect", "neighbours_in_r²SCAN": "1 Cu at 1.91 Å and 3 Hf at 2.11 to 2.20 Å", "Bader_charge_in_r²SCAN_e": -1.27, "against": "the line of O on the same kind of site in the perfect crystal", "shift_eV": {"r²SCAN": 0.81, "HSE06": 0.8, "PBEsol": 0.84}, "shift_from_the_mean_line_of_all_its_sites_eV": {"r²SCAN": 0.57, "HSE06": 0.54, "PBEsol": 0.6}, "agreement_between_methods": "The three methods agree on the sign. They span 0.04 eV, or 5% of their mean size.", "parts_in_r²SCAN_eV": {"initial_state": 0.93, "screening": -0.12}, "alignment_and_images_included_in_r²SCAN_eV": 0.27, "reference_sites_in_r²SCAN": [{"share": 0.5, "neighbours": "4 Hf at 2.14 to 2.25 Å", "Bader_charge_e": -1.36, "shift_from_the_mean_eV": 0.24}, {"is_this_atom's": true, "share": 0.5, "neighbours": "3 Hf at 2.04 to 2.14 Å", "Bader_charge_e": -1.3, "shift_from_the_mean_eV": -0.24}]}, {"line": "Hf 4f", "atom": "Hf9", "which": "the Hf whose bonds the defect changes most, or one of several such, which is on or near a site of its own, 2.7 Å from the nearest part of the defect", "neighbours_in_r²SCAN": "7 O at 2.09 to 2.22 Å and 1 Cu at 2.67 Å", "Bader_charge_in_r²SCAN_e": 2.62, "against": "the line of Hf in the perfect crystal", "shift_eV": {"r²SCAN": 0.22, "HSE06": 0.25, "PBEsol": 0.22}, "agreement_between_methods": "The three methods agree on the sign. They span 0.03 eV, or 13% of their mean size.", "parts_in_r²SCAN_eV": {"initial_state": 0.31, "screening": -0.09}, "alignment_and_images_included_in_r²SCAN_eV": 0.27, "reference_sites_in_r²SCAN": [{"neighbours": "7 O at 2.04 to 2.25 Å", "Bader_charge_e": 2.66}]}], "structure_in_r²SCAN": {"shape": "One Cu lies between the sites, with 4 O at 1.91 to 2.44 Å and 4 Hf at 2.57 to 2.84 Å.", "largest_force_eV_per_Å": 0.03, "triplet_above_the_closed_shell_at_this_structure_and_k_point_eV": 3.65, "nearest_and_most_shifted_atoms": {"columns": "atom, x, y and z (Å from the defect's middle), Bader charge (e), and initial-state shift (eV; Cu 2p, Hf 4f and O 1s) from its own site in the perfect crystal, or for one of the defect's own atoms from its reference", "rows": ["Cu1 0.000 0.000 0.000 +0.64 +3.59", "O2 -0.718 1.277 1.219 -1.27 +0.93", "O3 1.591 -0.895 -0.736 -1.34 +0.79", "O4 -1.256 -1.496 0.276 -1.30 +0.76", "O5 1.180 -1.034 1.874 -1.37 +0.32", "O6 -0.176 2.042 -1.438 -1.30 +0.33", "O7 -0.714 -0.539 -2.397 -1.31 +0.29", "Hf8 1.050 0.592 -2.270 +2.60 +0.15", "Hf9 -2.489 0.112 0.966 +2.62 +0.31", "Hf10 0.557 -2.597 0.508 +2.62 +0.24", "O11 2.178 1.615 -0.548 -1.36 +0.15", "Hf12 0.586 2.747 0.448 +2.65 +0.29", "Hf13 2.787 0.132 0.910 +2.65 +0.22", "O14 1.655 1.656 2.091 -1.36 +0.29", "Hf15 0.107 0.547 3.118 +2.66 +0.30", "O16 -1.623 -0.528 2.806 -1.30 +0.20", "Hf17 -1.926 -2.067 -1.707 +2.67 +0.30"]}, "references": {"Cu_Hf(-3)": "One Cu lies 0.73 Å from a 7-fold site of Hf, with 4 O at 1.96 to 2.48 Å."}, "primitive_cell_Å": ["5.1136 0.0000 -0.0068", "0.0000 5.1816 0.0000", "-0.8647 0.0000 5.2237"], "supercell_matrix": [[-1, 2, -1], [1, 2, 1], [2, -1, -1]], "nearest_image_Å": 12.4}, "run_times": ["r²SCAN relaxation in VASP, with core levels and a triplet's single point, 2 runs (144 to 145 atoms): 1,658 to 3,014 s each on 16 vCPUs (AMD EPYC, Intel Xeon).", "r²SCAN relaxation of the perfect cell in VASP, with core levels (144 atoms): 401 s on 16 vCPUs (AMD EPYC).", "r²SCAN single point in VASP, and its Bader charges in critic2, 3 runs (144 to 145 atoms): 417 to 543 s each on 16 vCPUs (AMD EPYC).", "r²SCAN single points without a core hole and with each, in VASP, from a semilocal warm-up, 4 runs (144 to 145 atoms): 450 to 1,251 s each on 16 vCPUs (AMD EPYC, Intel Xeon).", "HSE06 single point without a core hole, in VASP, from a semilocal warm-up, 3 runs (144 to 145 atoms): 1,545 to 1,944 s each on 16 vCPUs (AMD EPYC, Intel Xeon).", "HSE06 single point with a core hole, in VASP, from a semilocal warm-up, 7 runs (144 to 145 atoms): 1,078 to 1,939 s each on 16 vCPUs (AMD EPYC, Intel Xeon).", "PBEsol single points without a core hole and with each, in VASP, from a semilocal warm-up, 4 runs (144 to 145 atoms): 258 to 1,443 s each on 16 vCPUs (AMD EPYC, Intel Xeon).", "PBEsol single point without a core hole, in VASP, from a semilocal warm-up (144 atoms): 178 s on 16 vCPUs (AMD EPYC)."]}